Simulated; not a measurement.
{"formula": "K2NbO2F3", "space_group": "Pnma", "property": "orbital make-up of the electronic states", "method": {"name": "r²SCAN, with Löwdin's projections of the states", "program": "our DFT code", "known_error": "In our tests on 61 crystals, our DFT code and VASP agreed within 0.05 eV on a centre and 1 point on a share nine times in ten, but another choice of orbitals often changes a share by 10 to 60% of itself, and typically moves a centre by 0.1 eV, or by 0.3 for an early metal's d and 0.7 for a metal's p."}, "notes": ["Our DFT code projects the states on free atoms' orbitals, made orthogonal by Löwdin's method, and our own script averages over energy, so counts and shares are approximate.", "A shell's centre is the mean energy of the middle 80% of its filled states, over all its element's atoms, and its marks are the means around their 10% and 90% points. Its count includes its share of the bonds, so a formally empty shell has one too.", "What a shell has below the lowest energy that is counted, as in the 2s bands of N, O and F, is left out, so its count can be short.", "Energies are from the valence-band top, and states are counted down to −12 eV, or −17 for K 3p. A shell may have gaps between its marks, so its centre is a mean and needn't be a level. Weight in a distant band can pull a mark far out, and the centre too.", "The shares of the highest filled and the lowest empty state are means over any states that are degenerate with them. Those within 0.3 eV can differ, since a flatter band nearby can outweigh that state.", "The rest of the states lies in shells that aren't named, such as most elements' outer s, or in no orbital, as between the atoms. Most metals' empty p shells aren't projected on, so their neighbours' counts and shares take in part of that weight.", "The remaining notes are on the crystal's structure and ground state.", "In a wide-gap oxide of Ti, V, Nb, Ta, Mo or W, the gap in r²SCAN is typically 0 to 15% below the measured edge of absorption, by our tests."], "structure": {"cell": {"a": 7.607, "b": 5.682, "c": 11.902}, "sites": [["K", "4c", 0.016, 0.25, 0.24], ["K", "4c", 0.1444, 0.25, 0.5824], ["Nb", "4c", 0.1398, 0.25, 0.9347], ["O", "4a", 0, 0, 0], ["O", "4c", 0.0473, 0.25, 0.7986], ["F", "4c", 0.2812, 0.25, 0.0947], ["F", "8d", 0.1712, 0.5127, 0.3988]], "relaxed_in": "r²SCAN", "starting_structure": "a measured one from the Crystallography Open Database"}, "values": {"filled_shells": {"K 3p": {"electrons_per_atom": 6.0, "centre_eV": -10.7, "lower_mark_eV": -10.9, "upper_mark_eV": -10.5}, "Nb 4d": {"electrons_per_atom": 2.5, "centre_eV": -3.1, "lower_mark_eV": -4.5, "upper_mark_eV": -1.1}, "O 2p": {"electrons_per_atom": 4.8, "centre_eV": -1.4, "lower_mark_eV": -3.7, "upper_mark_eV": -0.1}, "F 2p": {"electrons_per_atom": 5.7, "centre_eV": -2.51, "lower_mark_eV": -3.8, "upper_mark_eV": -1.3}}, "shares_within_0.3_eV_of_the_valence_band_top_percent": {"O 2p": 92, "F 2p": 6, "Nb 4d": 1, "the rest": 2}, "shares_within_0.3_eV_of_the_conduction_band_bottom_percent": {"Nb 4d": 86, "F 2p": 9, "O 2p": 2, "the rest": 3}, "shares_of_the_highest_filled_state_percent": {"O 2p": 95, "F 2p": 4, "the rest": 1}, "shares_of_the_lowest_empty_state_percent": {"Nb 4d": 87, "F 2p": 9, "the rest": 4}}, "ground_state": {"method": "r²SCAN", "program": "our DFT code", "energy_above_hull_meV_per_atom": 0, "magnetic_order": "none"}, "notes_on_the_results": {"notes": ["The highest energy at which K 3p holds most of the states is −10.49 eV, and the next band begins 5.80 eV above that.", "The remaining notes are on the crystal's structure and ground state.", "The crystal's relaxation began in space group Pna2_1 with 32 atoms in the primitive cell, and ended within 0.03 Å of the higher symmetry of space group Pnma."]}, "run_times": {"this_property": ["Our DFT code, r²SCAN single point with density of states (32 atoms, 60 k-points, 400-point k-mesh for the density of states): 2.3 min on 16 vCPUs (AMD EPYC)."]}}